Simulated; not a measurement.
{"title": "As (second layer) + Si (top layer) → As (top layer) + Si (second layer), on Si(001)-2×1, strained by −1.5% in its plane", "sort": "direct exchange between the top two layers", "process": "epitaxy on Si from the vapour, or its doping, pretreatment or contamination", "equation": "As (second layer) + Si (top layer) → As (top layer) + Si (second layer)", "surface": "Si(001)-2×1, strained by −1.5% in its plane: rows of dimers, eight to a cell. It is clean.", "series": [{"series": "direct exchange between the top two layers, as the strain changes (dopant: As; crystal: Si; face: (001)-2×1; cover: none)", "what_changes": "the strain", "here": "strained by −1.5% in its plane"}, {"series": "direct exchange between the top two layers, as the dopant changes (crystal: Si; face: (001)-2×1; cover: none; strain: strained by −1.5% in its plane)", "what_changes": "the dopant", "here": "As"}], "method": {"slab": "The slab has 7 atomic layers, and was built, before its strain, at the bulk's r²SCAN+rVV10 lattice constants. Its lowest two layers are held, as is the underside's ending of H. The top's reconstruction and cover were chosen, and weren't tested against others. For this record DFT relaxed all but the 64 held atoms of the slab's 144 (Si₁₁₁AsH₃₂), in a periodic cell of 15.14 by 15.14 Å at 90° (2.29 nm²) that is 22.5 Å high.", "dft": "Plane-wave PAW DFT in our DFT code, with a cutoff of 510 eV (around which the plane waves fade out), the single k-point (0.25, 0.25), Gaussian smearing of 0.02 eV and a dipole correction. Structures were converged on r²SCAN+rVV10's own forces, to 0.03 eV/Å unless a doubt says otherwise, by our optimiser, in which a learned potential only chooses the next point. Each energy is then a single point with a search for lower electronic states, magnetic ones included. The values in HSE06-D3(BJ), rev-vdW-DF2 and RPBE are such single points on r²SCAN+rVV10's structures, and not those methods' own minima or saddles. RPBE has no dispersion term, so can put a state that dispersion binds, as it does a large adsorbed molecule, far too high.", "search": "Paths were searched with the potential PET-MAD (PET-MAD-S 1.6, learned from r²SCAN without spin), with D3(BJ) added. It relaxed 32 chains of images to 2 given ends, and found 32 paths, repeats included. 3 of the lowest paths were then tried in DFT. The record gives one that runs downhill from the gas if there is one, and otherwise the lowest, preferring those without side reactions. Each saddle has a negative curvature in DFT, and was followed down on both sides. A lower path, or another reaction altogether, may exist.", "zero_point_terms": "They are harmonic, from the vibrations of 7 atoms at and around the reacting bonds, with all the others held. Each is for r²SCAN+rVV10's own states, and needn't suit a method whose value is between others.", "warnings": "The optimiser's points go through the program's interface for dynamics, which can warn of a trajectory's energy whenever the search jumps to an unrelated structure. A real change of electronic state at a given structure shows against its single point, and is then listed as a doubt."}, "known_errors": ["This sort of step hasn't been checked against measurements. Where 17 of our saddles' energies from the gas were set against experiments, mostly for small molecules on silicon and metals, r²SCAN+rVV10 was off by 0.38 eV on average (70% of their mean size), and too low in 16. On the same structures the error was 0.30 eV (55%) in rev-vdW-DF2, 0.28 eV (51%) in RPBE.", "In 94 random steps of this kind, a second search with two to four times the tries found a path more than 0.1 eV lower, or one with no barrier, in 6, where barriers averaged 1.0 eV. Six slower ones hadn't ended, and neither search can find a mechanism that wasn't among its routes.", "On our structures, mostly of non-metals, VASP's single points repeated 133 of r²SCAN+rVV10's barriers to 0.008 eV on average (1% of their mean size), and 159 reaction energies to 0.012 eV (1%). A finer k-mesh moved such values by under 0.01 eV on average (under 1%), and by 0.17 eV at most.", "Energies are electronic ones, extrapolated to no smearing, with no zero-point, thermal or entropy terms and no spin–orbit coupling. They hold for this slab and coverage, and the slab's size wasn't varied for this case."], "reacting_bonds": {"site_and_mechanism": "the two bonded atoms swap places directly, with no adatom or vacancy to help"}, "outcome": "5 saddles were found on the path.", "values": [{"quantity": "barrier", "definition": "The energy of saddle 5 less that of the surface before the step. It's the path's largest rise from a minimum to a later saddle.", "eV": {"r²SCAN+rVV10": 1.07, "HSE06-D3(BJ)": 1.35, "rev-vdW-DF2": 0.89, "RPBE": 0.84}, "agreement": "The slab's 3 methods with dispersion span 0.46 eV, or 43% of r²SCAN+rVV10's value.", "zero_point_term_to_add_eV": {"r²SCAN+rVV10": -0.03}}, {"quantity": "reverse barrier", "definition": "The energy of saddle 5 less that of the path's end. It's the largest such rise on the way back from the path's end.", "eV": {"r²SCAN+rVV10": 2.12, "HSE06-D3(BJ)": 2.33, "rev-vdW-DF2": 1.82, "RPBE": 1.79}, "agreement": "The slab's 3 methods with dispersion span 0.51 eV, or 24% of r²SCAN+rVV10's value.", "zero_point_term_to_add_eV": {"r²SCAN+rVV10": -0.04}}, {"quantity": "reaction energy", "definition": "The energy of the path's end less that of the surface before the step. It's negative where the step releases energy. The product is the minimum in which this path ends, and may not be the lowest.", "eV": {"r²SCAN+rVV10": -1.05, "HSE06-D3(BJ)": -0.98, "rev-vdW-DF2": -0.92, "RPBE": -0.95}, "agreement": "The slab's 3 methods with dispersion agree on the sign, and span 0.13 eV, or 12% of r²SCAN+rVV10's value. RPBE, without dispersion, has the same sign as r²SCAN+rVV10.", "zero_point_term_to_add_eV": {"r²SCAN+rVV10": 0.02}}], "rate_constants": {"about": "log₁₀ of rates in s⁻¹ over one saddle at one site, by harmonic transition-state theory. Each takes its method's energies, and r²SCAN+rVV10's quantum vibrations of the atoms that the zero-point terms cover, with those under 50 cm⁻¹ raised to that. The spread is that of the methods with dispersion. It isn't the whole error, since tunnelling, other paths, anharmonic motion and the other atoms' entropy are left out. None is given where a barrier is too low for the theory, or from a molecule that the method binds by under 3kT. They haven't been checked against measurements, and aren't rates of growth or etching.", "tables": [{"of": "From the surface before the step over saddle 5.", "rates": [{"celsius": 400, "log10_per_second": {"r²SCAN+rVV10": 5.3, "HSE06-D3(BJ)": 3.2, "rev-vdW-DF2": 6.7, "RPBE": 7.1}, "spread_in_decades": 3.5}, {"celsius": 600, "log10_per_second": {"r²SCAN+rVV10": 7.2, "HSE06-D3(BJ)": 5.5, "rev-vdW-DF2": 8.2, "RPBE": 8.5}, "spread_in_decades": 2.7}, {"celsius": 800, "log10_per_second": {"r²SCAN+rVV10": 8.3, "HSE06-D3(BJ)": 7.0, "rev-vdW-DF2": 9.2, "RPBE": 9.4}, "spread_in_decades": 2.2}, {"celsius": 1000, "log10_per_second": {"r²SCAN+rVV10": 9.1, "HSE06-D3(BJ)": 8.0, "rev-vdW-DF2": 9.8, "RPBE": 10.0}, "spread_in_decades": 1.8}]}, {"of": "Backwards from the path's end over saddle 5.", "rates": [{"celsius": 400, "log10_per_second": {"r²SCAN+rVV10": -2.1, "HSE06-D3(BJ)": -3.7, "rev-vdW-DF2": 0.1, "RPBE": 0.3}, "spread_in_decades": 3.8}, {"celsius": 600, "log10_per_second": {"r²SCAN+rVV10": 1.5, "HSE06-D3(BJ)": 0.3, "rev-vdW-DF2": 3.2, "RPBE": 3.4}, "spread_in_decades": 2.9}, {"celsius": 800, "log10_per_second": {"r²SCAN+rVV10": 3.8, "HSE06-D3(BJ)": 2.8, "rev-vdW-DF2": 5.2, "RPBE": 5.3}, "spread_in_decades": 2.4}, {"celsius": 1000, "log10_per_second": {"r²SCAN+rVV10": 5.3, "HSE06-D3(BJ)": 4.5, "rev-vdW-DF2": 6.5, "RPBE": 6.6}, "spread_in_decades": 2.0}]}]}, "notes": ["Where two minima follow each other on the path, the saddle between them wasn't located. They can differ in conformation or in bonding.", "HSE06-D3(BJ)'s values are less sure, since the program warned of the surface before the step, saddle 1, saddle 2, saddle 3, saddle 4, saddle 5 and the path's end (dispersion reference change, gap may close)."], "states": {"about": "All of these are r²SCAN+rVV10's, unless a key names another method. An atom's number is its place in the cell, and a bonded neighbour is any atom within about 1.3 times the sum of the covalent radii, which at a saddle can be a mere contact. Energies count from the surface before the step, with any arriving gas far away. An imaginary wavenumber is from DFT's curvature along a direction that the optimiser's model gave, so its size is a lower limit. Bader's charges are left out where their basins were doubtful, and on a slab with covalent bonds between like atoms, where their signs can mislead. Löwdin's are on another scale, and are too positive by the electrons that their orbitals miss, as their mean shows. Atoms' moments are Hirshfeld's. A slab's gap and edges are those of the whole thin slab at its k-points, surface states and underside included, so they aren't the material's own. Those points omit Γ, so they can overstate even the slab's gap, and serve only to compare states. The dipole is the whole cell's, and is positive where its positive end is on top.", "in_order": [{"state": "the surface before the step", "is": "a minimum", "energy_eV": 0.0, "bonded_neighbours_Å": {"As23": "Si7 2.37, Si39 2.40, Si38 2.43, Si11 2.49", "Si7": "Si19 2.30, Si8 2.31, As23 2.37"}, "loewdin_charges_e": {"As23": 0.03, "Si7": 0.29, "mean of all atoms": 0.04}, "moments_muB": {"cell": 1.0, "Si12": 0.52}, "gap_eV": {"r²SCAN+rVV10": 0.38, "HSE06-D3(BJ)": 0.66}, "band_edges_from_the_vacuum_eV": {"r²SCAN+rVV10": {"highest_filled": -5.06, "lowest_empty": -4.68}, "HSE06-D3(BJ)": {"highest_filled": -5.14, "lowest_empty": -4.48}}, "dipole_e_Å": -0.38}, {"state": "the path's start", "is": "a minimum", "energy_eV": 0.0}, {"state": "saddle 1", "is": "a saddle", "energy_eV": 0.78, "imaginary_wavenumber_per_cm": 149, "bonded_neighbours_Å": {"As23": "Si7 2.33, Si11 2.39, Si38 2.42", "Si7": "As23 2.33, Si19 2.34, Si8 2.38, Si39 2.52"}, "loewdin_charges_e": {"As23": -0.02, "Si7": 0.21, "mean of all atoms": 0.04}, "moments_muB": {"cell": 1.0, "As23": 0.29, "Si7": 0.11}, "gap_eV": {"r²SCAN+rVV10": 0.22, "HSE06-D3(BJ)": 0.5}, "dipole_e_Å": -0.36, "other_bonds_since_the_reactants": "Si7–Si39 formed, and As23–Si39 parted"}, {"state": "intermediate 1", "is": "a minimum", "energy_eV": 0.72, "other_bonds_since_the_reactants": "Si7–Si39 formed, and As23–Si39 parted"}, {"state": "intermediate 2", "is": "a minimum", "energy_eV": 0.42, "other_bonds_since_the_reactants": "Si7–Si39 formed, and As23–Si39 parted"}, {"state": "saddle 2", "is": "a saddle", "energy_eV": 0.92, "imaginary_wavenumber_per_cm": 60, "bonded_neighbours_Å": {"As23": "Si11 2.25, Si7 2.36, Si38 2.99", "Si7": "As23 2.36, Si39 2.40, Si19 2.45, Si38 2.52, Si8 2.81"}, "loewdin_charges_e": {"As23": -0.09, "Si7": 0.14, "mean of all atoms": 0.04}, "moments_muB": {"cell": 1.0, "Si12": 0.3, "As23": 0.18, "Si8": 0.17}, "gap_eV": {"r²SCAN+rVV10": 0.44, "HSE06-D3(BJ)": 0.68}, "dipole_e_Å": -0.25, "other_bonds_since_the_reactants": "Si7–Si38 and Si7–Si39 formed, and As23–Si39 parted"}, {"state": "intermediate 3", "is": "a minimum", "energy_eV": 0.9, "other_bonds_since_the_reactants": "Si7–Si38 and Si7–Si39 formed, and Si7–Si8, As23–Si38 and As23–Si39 parted"}, {"state": "saddle 3", "is": "a saddle", "energy_eV": 0.9, "imaginary_wavenumber_per_cm": 14, "bonded_neighbours_Å": {"As23": "Si11 2.31, Si7 2.37", "Si7": "As23 2.37, Si39 2.42, Si38 2.43, Si19 2.49"}, "loewdin_charges_e": {"As23": -0.04, "Si7": 0.14, "mean of all atoms": 0.04}, "moments_muB": {"cell": 1.0, "As23": 0.6, "Si12": 0.14}, "gap_eV": {"r²SCAN+rVV10": 0.57, "HSE06-D3(BJ)": 0.88}, "dipole_e_Å": -0.23, "other_bonds_since_the_reactants": "Si7–Si38 and Si7–Si39 formed, and Si7–Si8, As23–Si38 and As23–Si39 parted"}, {"state": "intermediate 4", "is": "a minimum", "energy_eV": 0.63, "other_bonds_since_the_reactants": "Si7–Si38, Si7–Si39, Si8–As23, Si8–Si39 and Si11–Si24 formed, and As23–Si38 and As23–Si39 parted"}, {"state": "saddle 4", "is": "a saddle", "energy_eV": 0.69, "imaginary_wavenumber_per_cm": 178, "bonded_neighbours_Å": {"As23": "Si7 2.37, Si11 2.45, Si8 2.46", "Si7": "As23 2.37, Si39 2.42, Si38 2.43, Si19 2.49"}, "loewdin_charges_e": {"As23": -0.03, "Si7": 0.14, "mean of all atoms": 0.04}, "moments_muB": {"cell": 1.0, "Si8": 0.3, "Si12": 0.14, "Si11": 0.11}, "gap_eV": {"r²SCAN+rVV10": 0.37, "HSE06-D3(BJ)": 0.62}, "dipole_e_Å": -0.23, "other_bonds_since_the_reactants": "Si7–Si38, Si7–Si39, Si8–As23 and Si11–Si24 formed, and Si7–Si8, As23–Si38 and As23–Si39 parted"}, {"state": "intermediate 5", "is": "a minimum", "energy_eV": 0.53, "other_bonds_since_the_reactants": "Si7–Si38, Si7–Si39 and Si8–As23 formed, and Si7–Si8, As23–Si38 and As23–Si39 parted"}, {"state": "saddle 5", "is": "a saddle", "energy_eV": 1.07, "imaginary_wavenumber_per_cm": 115, "bonded_neighbours_Å": {"As23": "Si7 2.38, Si11 2.44, Si8 2.60", "Si7": "Si39 2.33, Si38 2.37, Si11 2.48, As23 2.38"}, "loewdin_charges_e": {"As23": -0.02, "Si7": 0.07, "mean of all atoms": 0.04}, "moments_muB": {"cell": 1.0, "Si19": 0.21, "Si15": 0.2}, "gap_eV": {"r²SCAN+rVV10": 0.28, "HSE06-D3(BJ)": 0.54}, "dipole_e_Å": -0.27, "other_bonds_since_the_reactants": "Si7–Si11, Si7–Si38, Si7–Si39 and Si8–As23 formed, and Si7–Si8, Si7–Si19, As23–Si38 and As23–Si39 parted"}, {"state": "the path's end", "is": "a minimum", "energy_eV": -1.05, "bonded_neighbours_Å": {"As23": "Si19 2.41, Si7 2.41, Si8 2.42", "Si7": "Si39 2.32, Si38 2.37, Si11 2.38, As23 2.41"}, "loewdin_charges_e": {"As23": -0.1, "Si7": 0.14, "mean of all atoms": 0.04}, "moments_muB": {"cell": 1.0, "Si8": 0.57}, "gap_eV": {"r²SCAN+rVV10": 0.74, "HSE06-D3(BJ)": 1.09}, "dipole_e_Å": -0.3, "other_bonds_since_the_reactants": "Si7–Si11, Si7–Si38, Si7–Si39, Si8–As23 and Si19–As23 formed, and Si7–Si8, Si7–Si19, Si11–As23, As23–Si38 and As23–Si39 parted"}]}, "structures": {"about": "Positions in Å of the reacting groups and the atoms that hold them, with the vacuum along +z. The slab is periodic in its plane, so two bonded atoms may be printed a cell apart. The minima and saddles are r²SCAN+rVV10's.", "the path's start": "Si7 8.63 3.68 14.58; Si8 10.80 3.82 15.36; Si11 8.19 7.55 15.45; Si19 7.64 1.72 13.90; As23 7.70 5.73 13.82; Si38 5.64 5.66 12.55; Si39 9.55 5.71 12.30", "saddle 1": "Si7 8.63 4.02 14.30; Si8 10.73 3.87 15.40; Si11 8.23 7.78 15.45; Si19 7.69 1.93 13.78; As23 7.24 5.88 14.37; Si38 5.62 5.74 12.59; Si39 9.49 5.48 12.43", "saddle 2": "Si7 7.76 4.67 13.90; Si8 10.25 3.90 14.93; Si11 8.35 7.76 15.06; Si19 7.60 2.23 13.74; As23 6.76 6.20 15.40; Si38 5.77 5.57 12.65; Si39 9.48 5.56 12.50", "saddle 3": "Si7 7.65 4.72 13.88; Si8 10.32 3.92 15.00; Si11 8.52 7.55 14.86; Si19 7.60 2.24 13.74; As23 7.35 5.87 15.94; Si38 5.74 5.54 12.61; Si39 9.48 5.57 12.56", "saddle 4": "Si7 7.68 4.62 13.79; Si8 10.41 4.20 14.89; Si11 9.07 7.33 14.89; Si19 7.58 2.13 13.68; As23 8.44 5.22 15.95; Si38 5.72 5.53 12.66; Si39 9.45 5.60 12.48", "saddle 5": "Si7 7.74 5.16 13.71; Si8 10.90 4.19 15.51; Si11 8.43 7.23 14.90; Si19 7.63 1.98 13.75; As23 8.49 5.04 15.97; Si38 5.70 5.63 12.62; Si39 9.54 5.57 12.28", "the path's end": "Si7 7.70 5.70 13.87; Si8 10.49 3.78 15.02; Si11 8.10 7.53 15.34; Si19 7.70 1.88 13.87; As23 8.08 3.79 15.29; Si38 5.69 5.67 12.63; Si39 9.44 5.67 12.33"}, "run_times": ["r²SCAN+rVV10 relaxation in our DFT code, with the learned potential PET-MAD choosing the steps, 5 runs (144 atoms): 171 to 538 s each on 16 vCPUs (AMD EPYC).", "r²SCAN+rVV10 single point in our DFT code, with a search for lower electronic states, 17 runs (144 atoms): 107 to 471 s each on 16 vCPUs (AMD EPYC, Intel Xeon).", "search for the step's paths with the learned potential PET-MAD and D3(BJ) (144 atoms): 5,905 s on 16 vCPUs (AMD EPYC).", "r²SCAN+rVV10 search for saddles and their ends in our DFT code, with the learned potential PET-MAD choosing the steps (144 atoms): 10,273 s on 16 vCPUs (AMD EPYC).", "rev-vdW-DF2 single point in our DFT code, with a search for lower electronic states (144 atoms): 146 s on 16 vCPUs (Intel Xeon).", "RPBE single point in our DFT code, with a search for lower electronic states (144 atoms): 116 s on 16 vCPUs (AMD EPYC).", "HSE06-D3(BJ) single point in our DFT code, with a search for lower electronic states (144 atoms): 20 s on one H200.", "rev-vdW-DF2 single points on 6 structures in our DFT code, with a search for lower electronic states (144 atoms): 1,038 s on 16 vCPUs (AMD EPYC).", "RPBE single points on 6 structures in our DFT code, with a search for lower electronic states (144 atoms): 701 s on 16 vCPUs (AMD EPYC).", "HSE06-D3(BJ) single points on 6 structures in our DFT code, with a search for lower electronic states (144 atoms): 129 s on one H200.", "r²SCAN+rVV10 force constants by finite differences in our DFT code, 7 runs (144 atoms): 1,097 to 1,372 s each on 16 vCPUs (AMD EPYC)."]}